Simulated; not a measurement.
{"step": "Si• + H₂ → Si–H + H", "site": "a dangling bond on Si, backed by three Si (a model of the Pb1 centre)", "place": "1.0 Å into the Si from interface 2, Si(001) under Si₄O₅N₂", "stack": "Si₄O₅N₂ on Si(001)", "series": ["a molecule that passivates one dangling bond and frees an H atom (at H122, a dangling bond on Si, backed by three Si (a model of the Pb1 centre)) in a stack of Si₄O₅N₂ on Si(001), by the molecule", "the step X• + H₂ → X–H + H (X is the site's own atom), at the dangling bonds in a stack of Si₄O₅N₂ on Si(001)"], "model": "The clean cell has 236 atoms and is 11.5 × 11.5 Å in the plane. It repeats 18 Å of Si and 11 Å of amorphous Si₄O₅N₂, with no vacuum. In the plane the Si has r²SCAN's lattice constant (a = 5.444 Å). The film is one small, fully bonded network of about 2.4 g/cm³, which stands in for the glass. The channel's atoms with one, two and three bonds to O or N number 4, 4 and 1 at interface 1, and 4, 5 and 3 at interface 2. The cell is one of 48 networks that were annealed by switching bonds under a model of springs, with six H atoms on chosen sorts of site. The learned potential PET-MAD relaxed the lowest, and r²SCAN chose among eight for a low energy, a clean gap, a small field in the channel and a usual density. The cell was aged until 47 anneals and pushes with PET-MAD proposed nothing that r²SCAN put 0.01 eV lower. r²SCAN then relaxed its atoms and its period. A real interface has many local structures, and this is only one.", "method": "Plane-wave PAW DFT in our DFT code, with waves that fade out about a cutoff of 510 eV and end at 561, the one k-point (¼, ¼, ¼) and 0.01 eV of Gaussian smearing. A model of springs sketched routes for this step, with its possible partners and the sides from which they meet. PET-MAD and another learned potential followed those, and proposed 2 routes. The meta-GGA r²SCAN took a single point at each one's top, and relaxed the ends of each, with all atoms free in a fixed lattice. It ran a climbing-image nudged elastic band of five inner images on 2 of them, and the one with about the lowest top is given, with a preference for the named bonds and for low ends. The screened hybrid HSE06 then relaxed that route's ends and band again. The values in the double range-separated hybrid HISS and the long-range corrected hybrid LC-ωPBE are single points on HSE06's structures. The values in r²SCAN+rVV10 and the GGA RPBE are single points on r²SCAN's structures. The periodic images of each stage's fitted dipole are removed by this study's own model of layered dielectrics. Every functional's start, top and end were solved with a search for lower electronic states. This is one step at one site of one model, and another mechanism can be lower. The energies have no vibrations, tunnelling or temperature.", "known_errors": "Against 10 measured activation energies of H₂'s reaction with dangling bonds and of the H's loss, with zero-point terms, HSE06 was 0.35 eV off on average (16% of their size). That missed our marks, but beat predicting no change between like cases. The others' mean misses were: HISS 0.36 eV (17%), r²SCAN 0.39 eV (18%). At the Si and Ge of a channel, its barriers counted from H₂ in the gas were on average 0.33 eV too low (21%), and its energies to free an H atom 0.48 eV too high (18%). Some of the measured barriers count from H₂ dissolved in the oxide, which could move that first error by 0.1 eV (6%) either way. Those are all in Si, SiGe, SiC or SiO₂, and no other material's, passivant's or step's energy was checked. In 162 cases drawn at random, a wider search from another seed found a top over 0.1 eV lower in r²SCAN for 11, by up to 1.05 eV (65% of its barrier). In 124 cases, VASP's r²SCAN barrier on the same structures differed by 0.01 eV on average (0.9%). A site alone was relaxed once from the clean stack's structure, with no search for lower forms. ", "notes": ["In HSE06 and r²SCAN the H that is given off ends bonded to Si4 and Si10, and not as a free atom."], "conventions": "The reaction energy is the end's less the start's. Each is this route's own local minimum, with the reactants or the products side by side, and their lowest form can lie well under it. Atoms keep their numbers in the clean stack, but for added ones and the site's own H, which follow those, and z runs across the layers. Each near atom is given in one periodic image, so a bond may cross the cell's edge. An IAO charge is an atom's charge in our DFT code's intrinsic atomic orbitals.", "bonds_in_HSE06": {"broken": ["H237–H238"], "formed": ["Si2–H237", "Si4–H238", "Si10–H238"]}, "barrier_eV": {"HSE06": 0.95, "HISS": 1.09, "LC-ωPBE": 1.13, "r²SCAN": 0.94, "r²SCAN+rVV10": 0.94, "RPBE": 0.86}, "reverse_barrier_eV": {"HSE06": 0.53, "HISS": 0.6, "LC-ωPBE": 0.61, "r²SCAN": 0.5, "r²SCAN+rVV10": 0.47, "RPBE": 0.45}, "reaction_energy_eV": {"HSE06": 0.42, "HISS": 0.49, "LC-ωPBE": 0.53, "r²SCAN": 0.44, "r²SCAN+rVV10": 0.46, "RPBE": 0.4}, "eV over the neutral dangling bond alone and H₂ in the gas": {"start": {"HSE06": 0.43, "HISS": 0.38, "LC-ωPBE": 0.4, "r²SCAN": 0.37, "r²SCAN+rVV10": 0.26, "RPBE": 0.7}, "top": {"HSE06": 1.38, "HISS": 1.47, "LC-ωPBE": 1.53, "r²SCAN": 1.3, "r²SCAN+rVV10": 1.2, "RPBE": 1.56}, "end": {"HSE06": 0.85, "HISS": 0.87, "LC-ωPBE": 0.92, "r²SCAN": 0.8, "r²SCAN+rVV10": 0.73, "RPBE": 1.11}}, "eV over the neutral passivated site alone and a free H atom": {"start": {"HSE06": -0.77, "HISS": -0.74, "LC-ωPBE": -0.68, "r²SCAN": -0.96, "r²SCAN+rVV10": -1.03, "RPBE": -0.76}, "top": {"HSE06": 0.18, "HISS": 0.35, "LC-ωPBE": 0.45, "r²SCAN": -0.02, "r²SCAN+rVV10": -0.09, "RPBE": 0.09}, "end": {"HSE06": -0.35, "HISS": -0.26, "LC-ωPBE": -0.15, "r²SCAN": -0.52, "r²SCAN+rVV10": -0.57, "RPBE": -0.36}}, "reaction_energy_between_the_separated_parts_eV": {"HSE06": 1.2, "HISS": 1.12, "LC-ωPBE": 1.07, "r²SCAN": 1.32, "r²SCAN+rVV10": 1.29, "RPBE": 1.47}, "agreement_of_the_functionals": {"spread_of_the_barrier": "0.27 eV, or 28% of HSE06's barrier", "all_give_the_reaction_energy_one_sign": true}, "paths": {"HSE06": {"distance_along_it_angstrom": [0.0, 0.8, 1.46, 2.46, 3.22, 3.81, 4.44], "uncorrected_energy_eV": [0.0, 0.01, 0.0, 0.18, 0.95, 0.49, 0.42], "lengths_angstrom": {"Si2–H237": [3.04, 2.56, 2.63, 2.13, 1.56, 1.47, 1.47], "Si4–H238": [2.75, 2.66, 2.58, 2.49, 2.03, 1.57, 1.73], "Si10–H238": [3.09, 3.39, 3.32, 2.89, 2.39, 2.16, 1.68], "H237–H238": [0.74, 0.74, 0.74, 0.75, 1.22, 1.95, 2.27]}}, "r²SCAN": {"distance_along_it_angstrom": [0.0, 0.85, 1.49, 2.36, 3.27, 3.99, 4.74], "uncorrected_energy_eV": [0.0, 0.0, 0.0, 0.12, 0.94, 0.45, 0.44], "lengths_angstrom": {"Si2–H237": [3.06, 2.51, 2.67, 2.17, 1.58, 1.47, 1.47], "Si4–H238": [2.78, 2.67, 2.62, 2.53, 1.96, 1.53, 1.72], "Si10–H238": [3.11, 3.39, 3.34, 3.03, 2.39, 2.35, 1.69], "H237–H238": [0.74, 0.74, 0.74, 0.75, 1.19, 2.09, 2.27]}}}, "hydrogen's_vibrations_in_r²SCAN": {"moving_atoms_with_all_others_held": ["H237", "H238"], "harmonic_modes_per_cm": {"start": [122, 339, 440, 476, 655, 4417], "top": ["1318i", 476, 608, 750, 862, 1733], "end": [621, 626, 723, 1080, 1196, 2267], "H₂ in the gas": [4437]}, "zero_point_energy_to_add_eV": {"barrier": {"H": -0.125, "D": -0.089}, "top_over_H₂_in_the_gas": {"H": 0.0, "D": 0.0}, "reverse_barrier": {"H": -0.129, "D": -0.091}, "reaction_energy": {"H": 0.004, "D": 0.003}}}, "rates": {"about": "Estimates as (kT/h) exp(−barrier/kT), with any zero-point term above, and with no entropy or tunnelling. They are for atoms that already lie as at that end, so the supply of a reactant isn't in them. A barrier under 0.15 eV has none, nor has a path with no top between its ends, or an end that is held or that lies over a dip. The isotope ratio is from the harmonic partition functions of the modes above. An error of 0.1 eV is a factor of 18 at 125 °C, and of 6 at 400 °C.", "forward at 125 °C": {"log10_per_second": {"HSE06": 2.5, "HISS": 0.7, "LC-ωPBE": 0.2, "r²SCAN": 2.6, "r²SCAN+rVV10": 2.6, "RPBE": 3.6}, "spread_in_decades": 3.4, "rate_over_that_with_D_for_every_moving_H": 4.6}, "forward at 400 °C": {"log10_per_second": {"HSE06": 7.0, "HISS": 5.9, "LC-ωPBE": 5.6, "r²SCAN": 7.0, "r²SCAN+rVV10": 7.0, "RPBE": 7.6}, "spread_in_decades": 2.0, "rate_over_that_with_D_for_every_moving_H": 2.9}, "reverse at 125 °C": {"log10_per_second": {"HSE06": 7.8, "HISS": 7.0, "LC-ωPBE": 6.8, "r²SCAN": 8.2, "r²SCAN+rVV10": 8.6, "RPBE": 8.9}, "spread_in_decades": 2.1, "rate_over_that_with_D_for_every_moving_H": 2.9}, "reverse at 400 °C": {"log10_per_second": {"HSE06": 10.1, "HISS": 9.6, "LC-ωPBE": 9.5, "r²SCAN": 10.4, "r²SCAN+rVV10": 10.6, "RPBE": 10.7}, "spread_in_decades": 1.2, "rate_over_that_with_D_for_every_moving_H": 1.9}}, "electrons_in_HSE06": {"gap of Si, eV": 1.13, "start": {"iao_charges": {"H237": 0.01, "H238": 0.0, "Si2": -0.08}, "hirshfeld_spins": {"Si2": 0.54}, "localised orbitals over the valence edge of Si": [{"eV": -0.09, "spin": "up", "filling": 1.0, "largest_shares": {"Si2": 0.36, "Si11": 0.06}}, {"eV": 1.59, "spin": "down", "filling": 0.0, "largest_shares": {"Si2": 0.2, "Si11": 0.03}}]}, "top": {"iao_charges": {"H237": -0.03, "H238": -0.01, "Si2": 0.02}, "hirshfeld_spins": {"H238": 0.29, "Si2": 0.16, "Si4": 0.11, "Si10": 0.07}, "localised orbitals over the valence edge of Si": [{"eV": -0.14, "spin": "up", "filling": 1.0, "largest_shares": {"H238": 0.14, "Si10": 0.09, "Si2": 0.06, "Si4": 0.06}}, {"eV": 1.31, "spin": "down", "filling": 0.0, "largest_shares": {"H238": 0.19, "Si2": 0.08, "Si4": 0.05, "Si10": 0.05}}]}, "end": {"iao_charges": {"H237": -0.07, "H238": -0.09, "Si2": 0.01}, "hirshfeld_spins": {"Si4": 0.19, "Si10": 0.15, "H238": 0.13, "Si22": 0.07}, "localised orbitals over the valence edge of Si": [{"eV": 0.66, "spin": "up", "filling": 1.0, "largest_shares": {"H238": 0.14, "Si4": 0.14, "Si10": 0.13, "Si13": 0.07}}]}}, "ends_in_HSE06": {"start": [{"atom": "H237", "bonds_angstrom": {"H238": 0.742}}, {"atom": "H238", "bonds_angstrom": {"H237": 0.742}}, {"atom": "Si2", "bonds_angstrom": {"Si11": 2.315, "Si10": 2.317, "Si3": 2.322}, "bond_angles_degrees": [106.3, 107.3, 116.9]}], "end": [{"atom": "H237", "bonds_angstrom": {"Si2": 1.472}}, {"atom": "H238", "bonds_angstrom": {"Si10": 1.678, "Si4": 1.731}, "bond_angles_degrees": [86.9]}, {"atom": "Si2", "bonds_angstrom": {"H237": 1.472, "Si11": 2.308, "Si3": 2.328, "Si10": 2.347}, "bond_angles_degrees": [100.9, 106.2, 107.6, 108.1, 116.1, 116.4]}]}, "near_atoms_in_HSE06_angstrom": {"start": {"H238": [-0.48, -0.09, -0.72], "H237": [0.09, 0.31, -0.97], "Si4": [0.07, 1.91, 1.1], "Si2": [0.48, -1.93, 1.05], "Si10": [0.02, -0.05, 2.32], "O219": [-1.41, 2.0, 0.33], "O230": [1.52, 1.88, 0.29], "O195": [1.76, 0.49, -2.35], "O214": [-1.91, -1.1, -2.32], "O233": [-2.38, -2.11, 0.06], "O208": [0.61, -1.85, -2.64], "O232": [3.06, -1.03, -0.71], "Si3": [2.75, -1.92, 0.59], "Si166": [0.97, -0.45, -3.39], "Si184": [3.22, 0.17, -1.76], "Si172": [-2.33, -2.45, -1.53], "N138": [-0.35, 0.52, -3.83], "Si19": [-1.99, 0.0, 3.47], "Si164": [-1.89, -0.19, -3.64], "N133": [-1.22, -3.7, -1.91], "O120": [3.77, -1.38, 1.74], "Si11": [0.02, -3.98, 2.02], "Si159": [0.13, -3.37, -2.93], "O121": [3.32, -3.43, 0.53], "Si23": [1.88, -3.9, 3.47]}, "top, those over 0.1 Å from the start": {"H238": [0.0, 0.0, 0.0], "H237": [-0.02, -1.19, -0.24], "Si4": [0.07, 1.77, 0.98], "O214": [-1.87, -1.04, -2.21]}, "end, those over 0.1 Å from the start": {"H238": [-0.05, 0.24, 0.64], "H237": [0.01, -1.81, -0.33], "Si2": [0.54, -2.01, 1.03], "O195": [1.72, 0.43, -2.25], "O214": [-1.87, -1.03, -2.19], "O121": [3.44, -3.45, 0.55]}}, "other_routes_in_r²SCAN": ["It came to the given one's energies again."], "run_times": ["r²SCAN relaxation in our DFT code (236 atoms): 60 s on 16 vCPUs (AMD EPYC).", "r²SCAN single point with a search for lower states in our DFT code, 5 runs (235 to 237 atoms): 93 to 151 s each on 16 vCPUs (AMD EPYC, Intel Xeon).", "sketches of the reaction's routes from a model of springs: 3 s on 2 vCPUs (AMD EPYC).", "searches for saddles and their ends with a learned potential, and not DFT (237 atoms): 30 s on one shared H100.", "r²SCAN single point in our DFT code, 2 runs (237 atoms): 65 to 72 s each on 16 vCPUs (AMD EPYC, Intel Xeon).", "r²SCAN relaxation of a reaction's end in our DFT code, 5 runs (235 to 237 atoms): 143 to 273 s each on 16 vCPUs (AMD EPYC, Intel Xeon).", "search of the reaction's routes with the learned potential PET-MAD (237 atoms): 1,181 s on 16 vCPUs (AMD EPYC).", "r²SCAN elastic band in our DFT code, 2 runs (237 atoms): 2,731 to 2,764 s each on 16 vCPUs (Intel Xeon).", "HSE06 relaxation in our DFT code (236 atoms): 245 s on 16 vCPUs (AMD EPYC).", "HSE06 single point with a search for lower states in our DFT code, 5 runs (235 to 237 atoms): 26 to 43 s each on one H200.", "HSE06 relaxation of a reaction's end in our DFT code, 3 runs (235 to 237 atoms): 18 to 23 s each on one H200.", "HSE06 elastic band in our DFT code (237 atoms): 176 s on one H200.", "HISS single point with a search for lower states in our DFT code, 5 runs (235 to 237 atoms): 42 to 52 s each on one H200.", "RPBE single point with a search for lower states in our DFT code, 5 runs (235 to 237 atoms): 75 to 288 s each on 16 vCPUs (AMD EPYC, Intel Xeon).", "r²SCAN+rVV10 single point with a search for lower states in our DFT code, 5 runs (235 to 237 atoms): 159 to 316 s each on 16 vCPUs (Intel Xeon).", "LC-ωPBE single point with a search for lower states in our DFT code, 4 runs (235 to 237 atoms): 58 to 67 s each on one H200.", "LC-ωPBE single point with a search for lower states in our DFT code (236 atoms): 68 s on one H100.", "r²SCAN displacements of hydrogen in our DFT code, 3 runs (237 atoms): 739 to 1,380 s each on 16 vCPUs (AMD EPYC, Intel Xeon)."]}